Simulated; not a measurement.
{"formula": "BiOSe", "space_group": "I4/mmm", "property": "Seebeck coefficient against doping and temperature", "of": {"carriers": "holes"}, "method": {"name": "Boltzmann equation at a constant relaxation time, on r²SCAN's bands with spin–orbit coupling", "program": "The DFT code and BoltzTraP2 26.3.1", "known_error": "In our tests on 18 doped crystals with gaps under 1 eV in r²SCAN, it missed 76 measured coefficients by 24 μV/K in the median, and nine in ten by under 100."}, "notes": ["BoltzTraP2 interpolated the bands from 576 k-points that symmetry leaves distinct, and misses further points near the edges by about 1 meV.", "The undoped values hang on the gap, and the coefficient above all on the assumption that electrons and holes have the same relaxation time. At 300 K they hold only for a perfect crystal, since a real one's defects can outnumber so few carriers. At 300 K the coefficient can be tens of μV/K off, since the sums count no state over 18 kT from the Fermi level.", "Each mass is that of one parabolic band with as many holes and the same conductivity or Seebeck coefficient. Those are of the holes alone, and count the undoped crystal's own among them.", "The values without an axis are for grains of all orientations side by side.", "While one sign of carrier conducts, the coefficient depends on how the relaxation time changes with energy, and not on its length. The second set of values has scattering in proportion to the density of states, which in doped crystals missed measurements by more, nearly always falling short, and sometimes had the wrong sign.", "Doping only moves the Fermi level in the static crystal's bands, which is crude at 10²¹ per cm³. Phonon drag and polarons are left out, and whether the crystal can be so doped or so heated isn't calculated.", "The remaining notes are on the crystal's structure and ground state.", "With spin–orbit coupling a gap in r²SCAN is usually too narrow, so it needn't be nearer the real one than the gap without."], "caution": "Some of these results are doubtful; see the notes after them.", "values": {"net_doping_per_cm3": [1e+18, 1e+19, 1e+20, 1e+21], "seebeck_coefficient_microvolt_per_K": {"300 K": [674, 476, 282, 105], "600 K": [-10, 497, 349, 154], "900 K": [-142, -8, 346, 184]}, "seebeck_coefficient_with_scattering_by_density_of_states_microvolt_per_K": {"300 K": [612, 416, 227, 93], "600 K": [-429, 170, 315, 138], "900 K": [-310, -303, 139, 166]}, "seebeck_coefficient_by_axis_microvolt_per_K": {"a": {"300 K": [671, 473, 280, 104], "600 K": [14, 499, 348, 153], "900 K": [-124, 13, 348, 184]}, "c": {"300 K": [722, 524, 327, 120], "600 K": [-218, 472, 370, 165], "900 K": [-269, -174, 324, 193]}}, "conductivity_over_relaxation_time_1e18_per_ohm_m_s": {"300 K": [0.038, 0.38, 3.8, 38], "600 K": [0.15, 0.39, 3.7, 35], "900 K": [1.5, 1.3, 3.6, 32]}, "conductivity_over_relaxation_time_by_axis_1e18_per_ohm_m_s": {"a": {"300 K": [0.054, 0.54, 5.4, 54], "600 K": [0.2, 0.54, 5.1, 49], "900 K": [2.0, 1.8, 4.9, 45]}, "c": {"300 K": [0.0058, 0.058, 0.61, 8.2], "600 K": [0.046, 0.08, 0.74, 7.8], "900 K": [0.56, 0.46, 0.8, 7.4]}}, "undoped_seebeck_coefficient_microvolt_per_K": {"300 K": -348, "600 K": -204, "900 K": -154}, "undoped_seebeck_coefficient_with_scattering_by_density_of_states_microvolt_per_K": {"300 K": -825, "600 K": -441, "900 K": -309}, "undoped_seebeck_coefficient_by_axis_microvolt_per_K": {"a": {"300 K": -318, "600 K": -184, "900 K": -136}, "c": {"300 K": -641, "600 K": -361, "900 K": -276}}, "undoped_conductivity_over_relaxation_time_1e18_per_ohm_m_s": {"300 K": 0.00042, "600 K": 0.17, "900 K": 1.5}, "undoped_conductivity_over_relaxation_time_by_axis_1e18_per_ohm_m_s": {"a": {"300 K": 0.00057, "600 K": 0.22, "900 K": 2.0}, "c": {"300 K": 0.00012, "600 K": 0.058, "900 K": 0.58}}, "undoped_carriers_of_each_sign_per_cm3": {"300 K": 3100000000000000.0, "600 K": 1.2e+18, "900 K": 1.2e+19}, "fermi_level_below_the_valence_band_top_eV": {"300 K": [-0.13, -0.07, -0.01, 0.08], "600 K": [-0.29, -0.21, -0.08, 0.06], "900 K": [-0.34, -0.31, -0.17, 0.03]}, "conductivity_mass_in_electron_masses": {"300 K": [0.74, 0.74, 0.74, 0.73], "600 K": [0.77, 0.77, 0.77, 0.79], "900 K": [0.83, 0.83, 0.83, 0.87]}, "seebeck_mass_in_electron_masses": {"300 K": [4.0, 4.0, 4.1, 3.8], "600 K": [3.5, 3.5, 3.5, 3.2], "900 K": [3.1, 3.0, 3.0, 2.8]}, "highest_power_factor_over_relaxation_time_1e10_W_per_m_K2_s": {"300 K": 48, "600 K": 85, "900 K": 110}, "doping_at_that_power_factor_per_cm3": {"300 K": 6e+20, "600 K": 8e+20, "900 K": 1e+21}, "seebeck_coefficient_at_that_power_factor_microvolt_per_K": {"300 K": 149, "600 K": 176, "900 K": 184}, "gap_of_these_bands_eV": 0.5}, "structure": {"cell": {"a": 3.994, "c": 15.541}, "sites": [["Bi", "4e", 0, 0, 0.1694], ["O", "4d", 0, 0.5, 0.25], ["Se", "4e", 0, 0, 0.4245]], "relaxed_in": "r²SCAN", "starting_structure": "a calculated one from the Alexandria database"}, "ground_state": {"method": "r²SCAN", "program": "dft", "energy_above_hull_meV_per_atom": 39, "magnetic_order": "none"}, "notes_on_the_results": {"notes": ["The undoped crystal's own electrons and holes change the coefficient by 10 μV/K or more up to 10¹⁹ per cm³ at 600 K and up to 10²⁰ at 900 K, and the second set's often at heavier doping and lower temperature too. Those values, of which some even have their sign reversed, hang on the gap, and on giving electrons and holes the same relaxation time. r²SCAN usually makes a gap too narrow. HSE06 gives these bands a gap of 0.86 eV.", "The bands have a gap of 0.50 eV, against a gap of 0.64 eV without spin–orbit coupling.", "Within 0.3 eV of their top, the valence bands have maxima at the zone-boundary point k = (0.5, 0, 0.5) (2 valleys), at a point near k = (0.34, 0.15, 0.99) (4 valleys, 0.05 eV lower) and at Γ (one valley, 0.29 eV lower). Here k is in the reciprocal axes of the conventional cell. Valleys with a barrier of under 15 meV between them count as one.", "The highest power factor is sought among the dopings of 10¹⁷ to 10²¹ per cm³ that give the coefficient the carriers' own sign, and leave the Fermi level within 0.5 eV of the gap. At 900 K it is still rising at one of those limits.", "The remaining notes are on the crystal's structure and ground state.", "Spin–orbit coupling narrows the gap in r²SCAN little, if at all. In our tests on such compounds of Pb, Bi or Po, that gap was typically 20 to 30% narrower than HSE06's, which may itself be too wide."]}, "run_times": {"this_property": ["r²SCAN+SOC single point with band energies, 4 runs (6 atoms, 144 k-points): from 9 s (bands at 48 k-points) to 25 s (bands at 264 k-points) on 16 vCPUs (AMD EPYC), summing to 68 s.", "BoltzTraP2, band interpolation and Boltzmann transport (6 atoms, 4 bands, 576 irreducible k-points): 25 s on 4 vCPUs (AMD EPYC).", "BoltzTraP2, band interpolation and search for valleys (6 atoms, 4 bands, 576 irreducible k-points): 22 s on 4 vCPUs (AMD EPYC).", "Together these used 21 vCPU-minutes."]}}